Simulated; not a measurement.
{"formula": "Sr2RhCu2", "space_group": "Immm", "property": "optical response and colour of a metal", "method": {"name": "r²SCAN", "program": "dft", "known_error": "In our tests on 21 metals, its reflectance near 633 nm missed the measured one by 4 percentage points in the median, but by 19 to 28 in copper, TiN and AuAl₂, and in an earlier test by 38 in VN."}, "notes": ["The spectrum is that of independent particles, without local fields or spin–orbit coupling. The free electrons' damping isn't calculated, but taken as 0.1 eV. The transitions between bands are smeared by 0.1 eV, and their lifetimes, which would smooth peaks and dips, are left out.", "A reflectance is a flat surface's at normal incidence, and the colour is that of its mirror reflection in daylight. They and ε are means over polarisations. The film is free-standing and has that mean ε, and the sunlight is AM1.5G. The sphere is far smaller than the wavelength, and a value for a range is a mean over photon energy.", "r²SCAN puts the filled d bands of Cu too high, so any transitions from them begin too low, in a true metal by some tenths of an eV.", "The lowest plasmon is taken as the first energy at which ε₁ rises through zero with an ε₂ under 2, or under 5 if that zero is sharp. The strongest peak of energy loss can lie far higher."], "values": {"unscreened_plasma_energy_of_free_electrons_eV": 3.94, "least_unscreened_plasma_energy_over_polarisations_eV": 2.67, "polarisation_of_plasmon_and_onset": "along a", "lowest_plasmon_eV": 6.07, "interband_onset_eV": null, "reflectance_percent": {"450 nm": 49, "550 nm": 54, "633 nm": 55, "650 nm": 56}, "permittivity_at_633_nm": {"ε1": -2.6, "ε2": 13}, "interband_ε2": {"0.5 eV": 23, "0.75 eV": 26, "1 eV": 20, "1.25 eV": 20, "1.5 eV": 19, "2 eV": 13, "3 eV": 8.6, "5 eV": 4.1}, "plasmonic_quality_−ε1/ε2_at_633_nm": 0.19, "colour_CIELAB": {"L*": 78, "a*": -1, "b*": 4, "C*": 4}, "sunlight_absorbed_by_an_opaque_piece_percent": 46, "daylight_through_a_10_nm_film_percent": 34, "width_of_hyperbolic_range_eV": 0.0, "absorption_of_a_small_sphere_in_water_um2_per_um3": {"400 to 700 nm": 23, "700 to 1350 nm": 5.2}, "mean_interband_ε2_from_800_to_2500_nm": 22}, "structure": {"cell": {"a": 4.602, "b": 5.068, "c": 9.459}, "sites": [["Sr", "4i", 0, 0, 0.3123], ["Rh", "2b", 0, 0.5, 0.5], ["Cu", "4g", 0, 0.2422, 0]], "relaxed_in": "r²SCAN", "starting_structure": "a calculated one from the Alexandria database"}, "ground_state": {"method": "r²SCAN", "program": "dft", "energy_above_hull_meV_per_atom": 47, "magnetic_order": "none"}, "notes_on_the_results": {"notes": ["The free electrons' plasma energy is 3.94 eV (5.3 along a, 3.4 along b and 2.7 along c). The plasmon is given for light polarised along a, where the crystal conducts best. With the transitions between bands, the lowest plasmon lies at 6.07 eV, where that polarisation's ε₁ rises through zero and ε₂, with the free electrons' part, is 2.0. By axis, the lowest plasmons are: 6.07 eV along a, none under 8 eV (a zero at 0.57 eV is too damped) along b and 7.69 eV (a zero at 0.68 eV is too damped) along c.", "Up to 8 eV, the mean ε₂ of the transitions between bands has a local peak of 27 at 0.7 eV. For light polarised along a, the ε₂ of the transitions between bands is already over 1 at 0.3 eV, the lowest energy that is looked at, so no onset is given. A clear window, in which it stays under 1 just above the plasmon, is looked for only where the plasmon lies under 5 eV.", "At 633 nm, by axis, ε is −9.8 + 12i along a, −6.3 + 16i along b and 8.4 + 12i along c. Depending on the polarisation, it reflects 66% along a, 59% along b and 39% along c, a contrast of 27 points.", "The absorption of a small sphere of it in water has no strong, clear peak between 0.5 and 5 eV, but rises to 110 μm² per μm³ by 5 eV. The sphere's plasmon needs ε₁ near −3.5 and a small ε₂.", "From 0.57 eV to 4.32 eV, ε₁ is negative for one polarisation and positive for another, and that is the widest of several such stretches. But to count as hyperbolic it has to be larger in size than ε₂ in both, and no such range is 0.05 eV wide. Within that stretch it comes nearest at 1.65 eV, where ε is −13 + 18i along a, −3.2 + 35i along b and 9.8 + 13i along c."]}, "run_times": {"this_property": ["r²SCAN single point with independent-particle optics (5 atoms, 600 k-points, 86 bands, k·p interpolation between the k-points): 91 s on 4 vCPUs (AMD EPYC)."]}}